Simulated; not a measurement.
{"molecule": "TiMeCl", "what": "How chloro(methyl)titanium ionises, takes up an electron and breaks into ions, in the gas", "formula": "CH3ClTi", "ligands": {"Me": "methyl"}, "about": "Each species is calculated as one molecule in vacuum, in its lowest form found. Molecules are chosen to fill series, and some have never been made.", "series": ["The ions of MMeCl, in the gas", "The ions of TiClX, in the gas", "The ions of TiMeX, in the gas", "The ions of TiMe₂₋ₙClₙ, in the gas", "The ions of TiMeClₙ, in the gas", "Ions by the loss of Me from MMeCl, in the gas", "Ions by the loss of X from TiClX, in the gas", "Ions by the loss of Me from TiMeX, in the gas", "Ions by the loss of Me from TiMeClₙ, in the gas", "Ions by the loss of Cl from MMeCl, in the gas", "Ions by the loss of Cl from TiClX, in the gas", "Ions by the loss of X from TiMeX, in the gas", "Ions by the loss of Cl from TiMeClₙ, in the gas"], "method": {"program": "PySCF 2.15.1, with density fitting. Our own code converges most of its orbitals, by direct minimisation, moves the atoms, and does some of its sums in a faster order.", "structures": "Relaxed in ωB97X-D3(BJ) and def2-TZVP (def2-SVP on C and H past 12 atoms), with core potentials beyond Kr, and with diffuse s and p functions for an anion. Differences of its forces gave the harmonic vibrations. Hirshfeld's charges and spins rest on spherical, spin-restricted Hartree–Fock atoms in their ground configurations, with fractional fillings.", "search": "A neutral's shapes, conformers and spins were searched with the learned potential OrbMol-v2, and then with DFT. Each ion was relaxed in its likely spins, first in def2-SVP, from the neutral's structure, from forms that the potential proposed and, with up to 8 atoms, from stretched and bent ones. It's the lowest form that any start reached, even if its bonds changed. Other isomers weren't searched for, and may lie lower.", "energies": "Differences of single points on those structures, with all electrons and scalar relativity (X2C), in x2c-TZVPPall with diffuse s, p and d functions (on H, x2c-TZVPall with a diffuse s). Each electronic state is the lowest found in ωB97X-D3(BJ), and the other methods start from it. Open shells are unrestricted, and so is a singlet where that was found to lower it. The main method is ωB97M-V, whose VV10 term is added after convergence, and B2GP-PLYP is a double hybrid. Each species has the spin that is lowest in ωB97M-V, unless all three other functionals put another lower. PBE0, and r²SCAN more so, tend to spread a hole or an extra electron too widely, which makes such ions too stable. An anion counts only if it holds its electron, in ωB97M-V and at its own structure, since the energy of one that doesn't depends on the basis.", "CCSD(T)": "On BHandHLYP's determinant of the same state, in x2c-QZVPPall with diffuse s to f functions (on H, x2c-TZVPPall with diffuse s and p). The empty orbitals are cut to the natural ones with fillings over about 10⁻⁴, and MP2 adds the rest. The valence is correlated, with the outer core of groups 1 to 12 and the filled d shell of groups 13 and 14. It isn't extrapolated to a complete basis.", "shared_terms": "Every method's value includes the same spin–orbit shift, from two-component X2C with Boettger's screening, in a split-valence basis, with 30% exact and 70% non-collinear Slater exchange, whose spin part is scaled where a transition metal's spin would otherwise change. In tests that scaling itself lowered a state by up to 0.14 eV (2% of an ionisation energy), and which states had it isn't recorded. The shift can also miss much of a degenerate level's lowering, which matters most in small radicals of heavy metals. Adiabatic values and thresholds are for 0 K, with the same unscaled zero-point energies. Vertical ones have none. An affinity is positive where the anion lies below the neutral.", "neutrals_whose_search_was_refined_in_PBE0-D3(BJ)_in_dft": ["TiCl", "CH3", "TiMe"]}, "checks_against_measurements": ["On 24 measured vertical ionisation energies of transition metals' compounds (d⁰ and d¹⁰ halides and oxides, metallocenes and two carbonyls), ωB97M-V is off by a mean of 0.22 eV (2.3%), which passes the limit of 5% that was set beforehand, as do its trends. It had no case like this one, so this counts as unchecked.", "On 23 measured adiabatic ionisation energies of transition metals' compounds (small oxides, carbonyls, Cp compounds and three monofluorides), ωB97M-V is off by a mean of 0.22 eV (2.9%), which passes the limit of 5% that was set beforehand, as do its trends. It had no case like this one, so this counts as unchecked.", "On 36 measured adiabatic electron affinities of transition metals' compounds (mostly oxides and carbonyls, with only two halides), ωB97M-V is off by a mean of 0.20 eV (9.8%), which passes the limit of 12% that was set beforehand, as do its trends. It had no case like this one, so this counts as unchecked.", "On 14 measured vertical detachment energies (two thirds of them of metal halides' closed-shell anions), ωB97M-V is off by a mean of 0.13 eV (2.7%), but that is too few to judge. It gave no value for 1 more. Its mean signed error is -2.0%, and its largest is 0.22 eV. Its differences between related molecules are 17% off, and 5 of the 5 that are clearly not zero have the right sign. The other methods' mean errors are PBE0-D3(BJ) 11.1% on 14, r²SCAN-D4 15.0% on 14, B2GP-PLYP-D3(BJ) 5.4% on 14, CCSD(T) 1.2% on 14.", "On 16 measured thresholds of dissociative ionisation (of halomethanes, three hydrides and three carbonyls), ωB97M-V is off by a mean of 0.25 eV (2.1%), which passes the limit of 3% that was set beforehand, as do its trends. It had no case like this one, so this counts as unchecked.", "Vertical affinities and the other thresholds have no check of their own."], "check_of_the_search": "120 of these molecules, of up to 25 atoms, were drawn at random and calculated again from other starts, with twice the search. Of 63 main-group ones, 59 kept their ionisation energies and adiabatic affinity within 0.05 eV (about 0.5% of an ionisation energy), and in 1 a value changed by over 0.2 eV or only one search found the ion. Of 57 with a transition metal, 54 kept their ionisation energies and adiabatic affinity within 0.05 eV (about 0.5% of an ionisation energy), and in none a value changed by over 0.2 eV or only one search found the ion.", "check_in_a_second_code": "Psi4 1.11 repeated ωB97M-V's single points for 56 small molecules drawn at random, from its own first guess and with no search for the electronic state. Of 99 adiabatic ionisation energies and affinities, 88 agree within 0.02 eV (about 0.2% of an ionisation energy, or 1% of an affinity), and 9 differ by over 0.1 eV. In 8 of those Psi4's total energies are the higher, as they would be if it stopped in a higher state. The median difference is 0.3 meV. ", "doubts": ["Some of these results are doubtful; see the notes after them."], "ionisation": {"vertical_ionisation_energy": {"eV": {"ωB97M-V": 7.6, "PBE0-D3(BJ)": 7.58, "r²SCAN-D4": 7.53, "B2GP-PLYP-D3(BJ)": 7.63, "CCSD(T)": 7.64}, "agreement": "They agree on its sign, and span 0.11 eV (1% of ωB97M-V's).", "of_which_eV": {"spin–orbit": 0.0}}, "adiabatic_ionisation_energy": {"eV": {"ωB97M-V": 7.36, "PBE0-D3(BJ)": 7.32, "r²SCAN-D4": 7.26, "B2GP-PLYP-D3(BJ)": 7.36, "CCSD(T)": 7.35}, "agreement": "They agree on its sign, and span 0.10 eV (1% of ωB97M-V's).", "of_which_eV": {"zero-point": 0.01, "spin–orbit": 0.0}}, "the_ion's_relaxation_from_the_neutral's_structure_in_ωB97M-V_eV": -0.26, "the_orbital_that_is_emptied_in_ωB97M-V": {"percent_on": {"Ti 3d": 56, "Ti 4s": 35, "beyond the free atoms' filled and partly filled shells": 4}, "rms_radius_Å": 1.5, "without_that_electron_it_is_a": "doublet"}}, "attachment": {"vertical_electron_affinity": {"eV": {"ωB97M-V": 0.83, "PBE0-D3(BJ)": 0.74, "r²SCAN-D4": 0.73, "B2GP-PLYP-D3(BJ)": 0.67, "CCSD(T)": 0.91}, "agreement": "They agree on its sign, and span 0.24 eV (29% of ωB97M-V's).", "of_which_eV": {"spin–orbit": 0.0}}, "adiabatic_electron_affinity": {"eV": {"ωB97M-V": 0.97, "PBE0-D3(BJ)": 0.78, "r²SCAN-D4": 0.77, "B2GP-PLYP-D3(BJ)": 0.75, "CCSD(T)": 1.01}, "agreement": "They agree on its sign, and span 0.26 eV (27% of ωB97M-V's).", "of_which_eV": {"zero-point": 0.04, "spin–orbit": 0.0}}, "anion's_vertical_detachment_energy": {"eV": {"ωB97M-V": 1.02, "PBE0-D3(BJ)": 0.86, "r²SCAN-D4": 0.88, "B2GP-PLYP-D3(BJ)": 0.78, "CCSD(T)": 1.05}, "agreement": "They agree on its sign, and span 0.27 eV (26% of ωB97M-V's).", "of_which_eV": {"spin–orbit": 0.0}}, "the_ion's_relaxation_from_the_neutral's_structure_in_ωB97M-V_eV": -0.1, "the_extra_electron's_orbital_in_the_relaxed_anion_in_ωB97M-V": {"percent_on": {"Ti 4s": 51, "Ti 3d": 40, "beyond the free atoms' filled and partly filled shells": 7}, "rms_radius_Å": 2.2, "without_that_electron_it_is_a": "triplet"}}, "breaking": {"a_threshold_is": "The least energy that an electron has to bring, for two parts at rest in their lowest forms. An ion can appear later than that, since no barrier or rate of breaking is calculated, and attachment happens only at the molecule's resonances, which aren't calculated either. A negative threshold means that the step gives out energy. To break a bond into neutrals or an ion pair, an electron usually has to excite the molecule first, which can take several eV more than the energy given. Only the breaks that are listed were calculated, and another, such as one within a ligand or the loss of H2 or HX, may need less.", "breaks": [{"parts": [{"species": "TiCl", "name": "titanium monochloride", "spins": {"TiCl": "quartet", "TiCl⁺": "triplet", "TiCl⁻": "triplet"}, "in_ωB97M-V_eV": {"adiabatic ionisation energy": 6.91, "adiabatic electron affinity": 1.16}}, {"species": "CH3", "name": "methyl radical", "spins": {"CH3": "doublet", "CH3⁺": "singlet", "CH3⁻": "singlet"}, "in_ωB97M-V_eV": {"adiabatic ionisation energy": 9.74, "adiabatic electron affinity": 0.05}}], "thresholds": [{"bond dissociation energy at 0 K": "TiMeCl → TiCl + CH3", "eV": {"ωB97M-V": 2.75, "PBE0-D3(BJ)": 2.65, "r²SCAN-D4": 2.56, "B2GP-PLYP-D3(BJ)": 2.7, "CCSD(T)": 2.84}, "agreement": "They agree on its sign, and span 0.28 eV (10% of ωB97M-V's).", "of_which_eV": {"zero-point": -0.1, "spin–orbit": 0.0}}, {"dissociative ionisation": "e⁻ + TiMeCl → TiCl⁺ + CH3 + 2 e⁻", "eV": {"ωB97M-V": 9.67, "PBE0-D3(BJ)": 9.71, "r²SCAN-D4": 9.74, "B2GP-PLYP-D3(BJ)": 9.66, "CCSD(T)": 9.84}, "agreement": "They agree on its sign, and span 0.18 eV (2% of ωB97M-V's).", "of_which_eV": {"zero-point": -0.1, "spin–orbit": 0.0}, "dissociation_energy_of_TiMeCl⁺_into_these_in_ωB97M-V_eV": 2.31}, {"dissociative ionisation": "e⁻ + TiMeCl → TiCl + CH3⁺ + 2 e⁻", "eV": {"ωB97M-V": 12.49, "PBE0-D3(BJ)": 12.64, "r²SCAN-D4": 12.71, "B2GP-PLYP-D3(BJ)": 12.47, "CCSD(T)": 12.65}, "agreement": "They agree on its sign, and span 0.24 eV (2% of ωB97M-V's).", "of_which_eV": {"zero-point": -0.06, "spin–orbit": 0.0}, "dissociation_energy_of_TiMeCl⁺_into_these_in_ωB97M-V_eV": 5.13}, {"dissociative attachment": "e⁻ + TiMeCl → TiCl⁻ + CH3", "eV": {"ωB97M-V": 1.59, "PBE0-D3(BJ)": 1.67, "r²SCAN-D4": 1.68, "B2GP-PLYP-D3(BJ)": 1.57, "CCSD(T)": 1.55}, "agreement": "They agree on its sign, and span 0.13 eV (8% of ωB97M-V's).", "of_which_eV": {"zero-point": -0.11, "spin–orbit": 0.0}, "dissociation_energy_of_TiMeCl⁻_into_these_in_ωB97M-V_eV": 2.56}, {"dissociative attachment": "e⁻ + TiMeCl → TiCl + CH3⁻", "eV": {"ωB97M-V": 2.7, "PBE0-D3(BJ)": 2.72, "r²SCAN-D4": 2.69, "B2GP-PLYP-D3(BJ)": 2.75, "CCSD(T)": 2.79}, "agreement": "They agree on its sign, and span 0.10 eV (4% of ωB97M-V's).", "of_which_eV": {"zero-point": -0.13, "spin–orbit": 0.0}, "dissociation_energy_of_TiMeCl⁻_into_these_in_ωB97M-V_eV": 3.67}, {"ion pair": "e⁻ + TiMeCl → TiCl⁺ + CH3⁻ + e⁻", "eV": {"ωB97M-V": 9.61, "PBE0-D3(BJ)": 9.78, "r²SCAN-D4": 9.87, "B2GP-PLYP-D3(BJ)": 9.71, "CCSD(T)": 9.79}, "agreement": "They agree on its sign, and span 0.26 eV (3% of ωB97M-V's).", "of_which_eV": {"zero-point": -0.13, "spin–orbit": 0.0}}]}, {"parts": [{"species": "TiMe", "name": "methyltitanium", "spins": {"TiMe": "quartet", "TiMe⁺": "triplet", "TiMe⁻": "triplet"}, "in_ωB97M-V_eV": {"adiabatic ionisation energy": 6.26, "adiabatic electron affinity": 0.74}}, {"species": "Cl", "name": "chlorine atom", "spins": {"Cl": "doublet", "Cl⁺": "triplet", "Cl⁻": "singlet"}, "in_ωB97M-V_eV": {"adiabatic ionisation energy": 12.99, "adiabatic electron affinity": 3.59}}], "thresholds": [{"bond dissociation energy at 0 K": "TiMeCl → TiMe + Cl", "eV": {"ωB97M-V": 4.98, "PBE0-D3(BJ)": 4.87, "r²SCAN-D4": 4.94, "B2GP-PLYP-D3(BJ)": 4.98, "CCSD(T)": 5.07}, "agreement": "They agree on its sign, and span 0.20 eV (4% of ωB97M-V's).", "of_which_eV": {"zero-point": -0.04, "spin–orbit": -0.04}}, {"dissociative ionisation": "e⁻ + TiMeCl → TiMe⁺ + Cl + 2 e⁻", "eV": {"ωB97M-V": 11.24, "PBE0-D3(BJ)": 11.31, "r²SCAN-D4": 11.52, "B2GP-PLYP-D3(BJ)": 11.29, "CCSD(T)": 11.46}, "agreement": "They agree on its sign, and span 0.28 eV (2% of ωB97M-V's).", "of_which_eV": {"zero-point": -0.03, "spin–orbit": -0.04}, "dissociation_energy_of_TiMeCl⁺_into_these_in_ωB97M-V_eV": 3.88}, {"dissociative ionisation": "e⁻ + TiMeCl → TiMe + Cl⁺ + 2 e⁻", "eV": {"ωB97M-V": 17.96, "PBE0-D3(BJ)": 17.84, "r²SCAN-D4": 17.97, "B2GP-PLYP-D3(BJ)": 17.87, "CCSD(T)": 17.97}, "agreement": "They agree on its sign, and span 0.13 eV (1% of ωB97M-V's).", "of_which_eV": {"zero-point": -0.04, "spin–orbit": -0.01}, "dissociation_energy_of_TiMeCl⁺_into_these_in_ωB97M-V_eV": 10.61}, {"dissociative attachment": "e⁻ + TiMeCl → TiMe⁻ + Cl", "eV": {"ωB97M-V": 4.23, "PBE0-D3(BJ)": 4.28, "r²SCAN-D4": 4.39, "B2GP-PLYP-D3(BJ)": 4.28, "CCSD(T)": 4.18}, "agreement": "They agree on its sign, and span 0.21 eV (5% of ωB97M-V's).", "of_which_eV": {"zero-point": -0.06, "spin–orbit": -0.04}, "dissociation_energy_of_TiMeCl⁻_into_these_in_ωB97M-V_eV": 5.2}, {"dissociative attachment": "e⁻ + TiMeCl → TiMe + Cl⁻", "eV": {"ωB97M-V": 1.39, "PBE0-D3(BJ)": 1.35, "r²SCAN-D4": 1.37, "B2GP-PLYP-D3(BJ)": 1.47, "CCSD(T)": 1.55}, "agreement": "They agree on its sign, and span 0.20 eV (14% of ωB97M-V's).", "of_which_eV": {"zero-point": -0.04, "spin–orbit": 0.0}, "dissociation_energy_of_TiMeCl⁻_into_these_in_ωB97M-V_eV": 2.36}, {"ion pair": "e⁻ + TiMeCl → TiMe⁺ + Cl⁻ + e⁻", "eV": {"ωB97M-V": 7.65, "PBE0-D3(BJ)": 7.79, "r²SCAN-D4": 7.95, "B2GP-PLYP-D3(BJ)": 7.79, "CCSD(T)": 7.93}, "agreement": "They agree on its sign, and span 0.30 eV (4% of ωB97M-V's).", "of_which_eV": {"zero-point": -0.03, "spin–orbit": 0.0}}]}], "notes": ["In ωB97M-V the lowest dissociative ionisation here is e⁻ + TiMeCl → TiCl⁺ + CH3 + 2 e⁻, at 9.67 eV. It's the lowest in the other methods too.", "In ωB97M-V the lowest dissociative attachment here is e⁻ + TiMeCl → TiMe + Cl⁻, at 1.39 eV. It's the lowest in the other methods too."]}, "structures": [{"species": "TiMeCl", "spin": "triplet", "⟨S²⟩_in_ωB97M-V": 2.01, "spins_relaxed": ["singlet", "triplet"], "electronic_energies_of_other_low_spins_over_this_one_eV": {"singlet": {"ωB97M-V": 0.35, "PBE0-D3(BJ)": 0.39, "r²SCAN-D4": 0.41, "B2GP-PLYP-D3(BJ)": 0.42, "note": "This is a mixture of spins (⟨S²⟩ is 1.00 in ωB97M-V), so the pure singlet's gap may differ much. It's probably about twice as large."}}, "starts_relaxed": {"by the learned potential": 50, "by DFT": 10}, "in_ωB97X-D3(BJ)": {"parts": [{"part": "Ti", "count": 1, "Hirshfeld_charge_e": 0.5, "Hirshfeld_spin": 1.96}, {"part": "Me", "count": 1, "distances_Å": {"Ti–C": 2.11}, "Hirshfeld_charge_e": -0.23, "Hirshfeld_spin": 0.02}, {"part": "Cl", "count": 1, "distances_Å": {"Ti–Cl": 2.253}, "Hirshfeld_charge_e": -0.27, "Hirshfeld_spin": 0.02}], "angles_degrees": {"C–Ti–Cl": [134]}, "zero_point_energy_eV": 0.94, "harmonic_wavenumbers_cm⁻¹": "88 94 369 394 436 545 1175 1430 1440 3004 3068 3126", "atoms_Å": "Ti 0.000 0.000 0.000; C 1.223 0.524 -1.638; H 0.879 0.153 -2.608; H 2.240 0.137 -1.479; H 1.301 1.619 -1.711; Cl -1.879 -1.225 0.205"}}, {"species": "TiMeCl⁺", "spin": "doublet", "⟨S²⟩_in_ωB97M-V": 0.76, "spins_relaxed": ["doublet", "quartet"], "starts_relaxed": {"by the learned potential": 24, "by DFT": 7}, "in_ωB97X-D3(BJ)": {"parts": [{"part": "Ti", "count": 1, "Hirshfeld_charge_e": 1.01, "Hirshfeld_spin": 1.02}, {"part": "Me", "count": 1, "distances_Å": {"Ti–C": 1.995}, "Hirshfeld_charge_e": 0.04, "Hirshfeld_spin": -0.03}, {"part": "Cl", "count": 1, "distances_Å": {"Ti–Cl": 2.144}, "Hirshfeld_charge_e": -0.05, "Hirshfeld_spin": 0.0}], "angles_degrees": {"C–Ti–Cl": [117]}, "zero_point_energy_eV": 0.948, "harmonic_wavenumbers_cm⁻¹": "51 134 364 411 528 601 1199 1383 1395 3001 3085 3144", "atoms_Å": "Ti 0.000 0.000 0.000; C 1.078 0.493 -1.605; H 0.526 0.331 -2.535; H 1.972 -0.149 -1.593; H 1.387 1.545 -1.527; Cl -1.700 -1.269 -0.306"}}, {"species": "TiMeCl⁻", "spin": "doublet", "⟨S²⟩_in_ωB97M-V": 0.79, "spins_relaxed": ["doublet", "quartet"], "electronic_energies_of_other_low_spins_over_this_one_eV": {"quartet": {"ωB97M-V": 0.2, "PBE0-D3(BJ)": -0.07, "r²SCAN-D4": -0.11, "B2GP-PLYP-D3(BJ)": 0.04}}, "starts_relaxed": {"by the learned potential": 40, "by DFT": 12}, "in_ωB97X-D3(BJ)": {"parts": [{"part": "Ti", "count": 1, "Hirshfeld_charge_e": -0.18, "Hirshfeld_spin": 1.02}, {"part": "Me", "count": 1, "distances_Å": {"Ti–C": 2.157}, "Hirshfeld_charge_e": -0.41, "Hirshfeld_spin": -0.02}, {"part": "Cl", "count": 1, "distances_Å": {"Ti–Cl": 2.331}, "Hirshfeld_charge_e": -0.41, "Hirshfeld_spin": 0.0}], "angles_degrees": {"C–Ti–Cl": [153]}, "zero_point_energy_eV": 0.905, "harmonic_wavenumbers_cm⁻¹": "47 63 291 321 341 486 1101 1432 1434 2970 3031 3083", "atoms_Å": "Ti 0.000 0.000 0.000; C 1.679 0.287 -1.323; H 1.287 0.460 -2.340; H 2.430 -0.509 -1.382; H 2.191 1.213 -1.012; Cl -1.213 -1.231 1.565"}}], "notes_on_the_results": {"doubts": ["The methods disagree on the spin of TiMeCl⁻: the quartet is lower in PBE0-D3(BJ) and r²SCAN-D4, by up to 0.11 eV. The relaxed TiMeCl⁻ is taken as the doublet in every method.", "In the reference determinant of CCSD(T), TiMeCl⁻ is a mixture of spins (⟨S²⟩ is 1.09, against 0.75 for a pure doublet), which makes CCSD(T) and B2GP-PLYP-D3(BJ) less sure.", "In the reference determinant of CCSD(T), TiMeCl⁻ at the neutral's structure is a mixture of spins (⟨S²⟩ is 1.28, against 0.75 for a pure doublet), which makes CCSD(T) and B2GP-PLYP-D3(BJ) less sure."]}, "run_times": ["search over shapes, conformers and spins, with the learned potential OrbMol-v2 (6 atoms): 17 s on 4 vCPUs (AMD EPYC).", "ωB97X-D3(BJ) relaxations of a neutral species, with its vibrations, and its single points in four functionals and with spin–orbit coupling, and its ions at that structure, its Hartree–Fock orbitals and its dipole in small fields, in PySCF, 5 runs (1 to 6 atoms): 20 to 804 s each on 4 vCPUs (AMD EPYC, Intel Xeon).", "CCSD(T) in a quadruple-zeta basis, in PySCF, 3 runs (6 atoms): 230 to 726 s each on 8 vCPUs (AMD EPYC).", "search over the ions' shapes, conformers and spins, with the learned potential OrbMol-v2, 3 runs (4 to 6 atoms): 17 to 26 s each on 4 vCPUs (AMD EPYC, Intel Xeon).", "ωB97X-D3(BJ) relaxations of a cation, with its vibrations, and its single points in four functionals and with spin–orbit coupling, in PySCF, 5 runs (1 to 6 atoms): 14 to 320 s each on 4 vCPUs (AMD EPYC).", "ωB97X-D3(BJ) relaxations of an anion, with its vibrations, and its single points in four functionals and with spin–orbit coupling, in PySCF, 5 runs (1 to 6 atoms): 13 to 736 s each on 4 vCPUs (AMD EPYC).", "CCSD(T) in a quadruple-zeta basis, in PySCF, 12 runs (1 to 5 atoms): 6 to 231 s each on 4 vCPUs (AMD EPYC, Intel Xeon)."]}